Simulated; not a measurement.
{"formula": "CaZrS3", "space_group": "Pnma", "property": "infrared spectrum", "method": {"name": "r²SCAN, from the harmonic vibrations at Γ and the Born charges", "program": "dft", "known_error": "In our tests of r²SCAN on 200 measured infrared and Raman lines of 41 crystals, half of the frequencies were within 1.6% and nine in ten within 7%, soft ones worst, but no intensity was compared with a measurement."}, "notes": ["By symmetry, the optical modes are 7Ag + 5B1g + 7B2g + 5B3g, seen in Raman spectra alone; 9B1u + 7B2u + 9B3u, seen in infrared spectra alone; and 8Au, seen in neither.", "Only a few kinds of bond are examined in naming a mode's motion, so it may also stretch others.", "The lines are at their harmonic, transverse frequencies. Stability away from Γ wasn't calculated. Intensities are areas, averaged over directions and for a mole of the formula as it's written. A relative one has the largest as 100, and is null where symmetry forbids the line. Brackets give the direction of the field that is absorbed. Only the main shares of the kinetic energy are given.", "The remaining notes are on the crystal's structure and ground state.", "The gap in r²SCAN is typically 20 to 30% too narrow, by our tests."], "caution": "Some of these results are doubtful; see the notes after them.", "structure": {"cell": {"a": 7.056, "b": 9.623, "c": 6.556}, "sites": [["Ca", "4c", 0.0921, 0.25, 0.4671], ["Zr", "4a", 0, 0, 0], ["S", "4c", 0.4648, 0.25, 0.6253], ["S", "8d", 0.1904, 0.5635, 0.683]], "relaxed_in": "r²SCAN", "starting_structure": "a calculated one from the Materials Project"}, "values": {"infrared_active_lines": 25, "strongest_line_cm-1": 121, "its_intensity_km_per_mol": 674, "total_intensity_km_per_mol": 5448, "highest_polar_longitudinal_frequency_cm-1": 397, "lines": [{"frequency_cm-1": 40, "symmetry": "Au", "relative_intensity": null, "raman_active": false, "kinetic_energy": "Zr 57%, S 29%"}, {"frequency_cm-1": 62, "symmetry": "B2u (∥ b)", "relative_intensity": 7, "raman_active": false, "kinetic_energy": "Zr 86%"}, {"frequency_cm-1": 81, "symmetry": "Au", "relative_intensity": null, "raman_active": false, "kinetic_energy": "Zr 94%"}, {"frequency_cm-1": 85, "symmetry": "B1u (∥ c)", "relative_intensity": 41, "raman_active": false, "kinetic_energy": "Zr 60%, S 22%, Ca 18%"}, {"frequency_cm-1": 90, "symmetry": "Au", "relative_intensity": null, "raman_active": false, "kinetic_energy": "Zr 37%, S 32%, Ca 31%"}, {"frequency_cm-1": 93, "symmetry": "B3u (∥ a)", "relative_intensity": 45, "raman_active": false, "kinetic_energy": "Zr 57%, S 29%"}, {"frequency_cm-1": 93, "symmetry": "B2u (∥ b)", "relative_intensity": 6, "raman_active": false, "kinetic_energy": "Zr 52%, S 24%, Ca 24%"}, {"frequency_cm-1": 99, "symmetry": "B1u (∥ c)", "relative_intensity": 26, "raman_active": false, "kinetic_energy": "S 43%, Zr 32%, Ca 24%"}, {"frequency_cm-1": 106, "symmetry": "B2g", "relative_intensity": null, "raman_active": true, "kinetic_energy": "Ca 59%, S 41%"}, {"frequency_cm-1": 110, "symmetry": "B3u (∥ a)", "relative_intensity": 34, "raman_active": false, "kinetic_energy": "Ca 50%, Zr 30%, S 20%"}, {"frequency_cm-1": 116, "symmetry": "B1g", "relative_intensity": null, "raman_active": true, "kinetic_energy": "S 68%, Ca 32%"}, {"frequency_cm-1": 116, "symmetry": "B3g", "relative_intensity": null, "raman_active": true, "kinetic_energy": "Ca 84%, S 16%"}, {"frequency_cm-1": 120, "symmetry": "Ag", "relative_intensity": null, "raman_active": true, "kinetic_energy": "S 65%, Ca 35%"}, {"frequency_cm-1": 121, "symmetry": "B2u (∥ b)", "relative_intensity": 100, "raman_active": false, "kinetic_energy": "S 65%, Zr 24%"}, {"frequency_cm-1": 137, "symmetry": "Ag", "relative_intensity": null, "raman_active": true, "kinetic_energy": "Ca 60%, S 40%"}, {"frequency_cm-1": 139, "symmetry": "Au", "relative_intensity": null, "raman_active": false, "kinetic_energy": "S 62%, Ca 36%"}, {"frequency_cm-1": 141, "symmetry": "B3u (∥ a)", "relative_intensity": 1, "raman_active": false, "kinetic_energy": "S 57%, Zr 33%"}, {"frequency_cm-1": 149, "symmetry": "B1u (∥ c)", "relative_intensity": 39, "raman_active": false, "kinetic_energy": "S 62%, Ca 36%"}, {"frequency_cm-1": 154, "symmetry": "B2g", "relative_intensity": null, "raman_active": true, "kinetic_energy": "S 78%, Ca 22%"}, {"frequency_cm-1": 157, "symmetry": "Au", "relative_intensity": null, "raman_active": false, "kinetic_energy": "S 58%, Zr 33%"}, {"frequency_cm-1": 157, "symmetry": "B1u (∥ c)", "relative_intensity": 14, "raman_active": false, "kinetic_energy": "S 64%, Ca 24%"}, {"frequency_cm-1": 157, "symmetry": "Ag", "relative_intensity": null, "raman_active": true, "kinetic_energy": "S 64%, Ca 36%"}, {"frequency_cm-1": 159, "symmetry": "B3u (∥ a)", "relative_intensity": 2, "raman_active": false, "kinetic_energy": "S 96%"}, {"frequency_cm-1": 161, "symmetry": "B1g", "relative_intensity": null, "raman_active": true, "kinetic_energy": "S 60%, Ca 40%"}, {"frequency_cm-1": 167, "symmetry": "B3g", "relative_intensity": null, "raman_active": true, "kinetic_energy": "S 89%"}, {"frequency_cm-1": 176, "symmetry": "B2g", "relative_intensity": null, "raman_active": true, "kinetic_energy": "S 50%, Ca 50%"}, {"frequency_cm-1": 179, "symmetry": "B2u (∥ b)", "relative_intensity": 26, "raman_active": false, "kinetic_energy": "S 43%, Ca 42%"}, {"frequency_cm-1": 182, "symmetry": "Ag", "relative_intensity": null, "raman_active": true, "kinetic_energy": "S 67%, Ca 33%"}, {"frequency_cm-1": 201, "symmetry": "B2g", "relative_intensity": null, "raman_active": true, "kinetic_energy": "S 54%, Ca 46%"}, {"frequency_cm-1": 206, "symmetry": "B1u (∥ c)", "relative_intensity": 0, "raman_active": false, "kinetic_energy": "Zr 46%, S 29%, Ca 25%"}, {"frequency_cm-1": 208, "symmetry": "B3u (∥ a)", "relative_intensity": 81, "raman_active": false, "kinetic_energy": "S 43%, Ca 40%, Zr 17%"}, {"frequency_cm-1": 210, "symmetry": "B1g", "relative_intensity": null, "raman_active": true, "kinetic_energy": "S 76%, Ca 24%"}, {"frequency_cm-1": 211, "symmetry": "B3u (∥ a)", "relative_intensity": 50, "raman_active": false, "kinetic_energy": "Ca 47%, S 32%, Zr 21%"}, {"frequency_cm-1": 224, "symmetry": "B2u (∥ b)", "relative_intensity": 34, "raman_active": false, "kinetic_energy": "Zr 71%, S 29%", "motion": "stretches Zr–S"}, {"frequency_cm-1": 228, "symmetry": "B1u (∥ c)", "relative_intensity": 8, "raman_active": false, "kinetic_energy": "S 72%"}, {"frequency_cm-1": 234, "symmetry": "Ag", "relative_intensity": null, "raman_active": true, "kinetic_energy": "S 88%"}, {"frequency_cm-1": 236, "symmetry": "B3g", "relative_intensity": null, "raman_active": true, "kinetic_energy": "S 95%"}, {"frequency_cm-1": 237, "symmetry": "Au", "relative_intensity": null, "raman_active": false, "kinetic_energy": "Zr 67%, S 25%", "motion": "stretches Zr–S"}, {"frequency_cm-1": 248, "symmetry": "B2g", "relative_intensity": null, "raman_active": true, "kinetic_energy": "S 100%"}, {"frequency_cm-1": 253, "symmetry": "B1u (∥ c)", "relative_intensity": 68, "raman_active": false, "kinetic_energy": "S 64%, Zr 23%"}, {"frequency_cm-1": 254, "symmetry": "Ag", "relative_intensity": null, "raman_active": true, "kinetic_energy": "S 77%, Ca 23%"}, {"frequency_cm-1": 258, "symmetry": "B3u (∥ a)", "relative_intensity": 6, "raman_active": false, "kinetic_energy": "Zr 51%, S 37%", "motion": "stretches Zr–S"}, {"frequency_cm-1": 261, "symmetry": "B1u (∥ c)", "relative_intensity": 1, "raman_active": false, "kinetic_energy": "Zr 64%, Ca 24%", "motion": "stretches Zr–S"}, {"frequency_cm-1": 262, "symmetry": "B2g", "relative_intensity": null, "raman_active": true, "kinetic_energy": "S 77%, Ca 23%"}, {"frequency_cm-1": 268, "symmetry": "Au", "relative_intensity": null, "raman_active": false, "kinetic_energy": "S 94%", "motion": "stretches Zr–S"}, {"frequency_cm-1": 270, "symmetry": "B2u (∥ b)", "relative_intensity": 2, "raman_active": false, "kinetic_energy": "S 92%", "motion": "stretches Zr–S"}, {"frequency_cm-1": 272, "symmetry": "B3u (∥ a)", "relative_intensity": 60, "raman_active": false, "kinetic_energy": "S 64%, Zr 32%", "motion": "stretches Zr–S"}, {"frequency_cm-1": 282, "symmetry": "B2u (∥ b)", "relative_intensity": 88, "raman_active": false, "kinetic_energy": "S 95%", "motion": "stretches Zr–S"}, {"frequency_cm-1": 283, "symmetry": "B3u (∥ a)", "relative_intensity": 21, "raman_active": false, "kinetic_energy": "S 79%, Zr 16%", "motion": "stretches Zr–S"}, {"frequency_cm-1": 288, "symmetry": "Au", "relative_intensity": null, "raman_active": false, "kinetic_energy": "S 96%", "motion": "stretches Zr–S"}, {"frequency_cm-1": 294, "symmetry": "B1u (∥ c)", "relative_intensity": 49, "raman_active": false, "kinetic_energy": "S 91%", "motion": "stretches Zr–S"}, {"frequency_cm-1": 297, "symmetry": "B3g", "relative_intensity": null, "raman_active": true, "kinetic_energy": "S 100%", "motion": "stretches Zr–S"}, {"frequency_cm-1": 299, "symmetry": "B1g", "relative_intensity": null, "raman_active": true, "kinetic_energy": "S 99%", "motion": "stretches Zr–S"}, {"frequency_cm-1": 306, "symmetry": "Ag", "relative_intensity": null, "raman_active": true, "kinetic_energy": "S 99%", "motion": "stretches Zr–S"}, {"frequency_cm-1": 375, "symmetry": "B1g", "relative_intensity": null, "raman_active": true, "kinetic_energy": "S 97%", "motion": "stretches Zr–S"}, {"frequency_cm-1": 391, "symmetry": "B2g", "relative_intensity": null, "raman_active": true, "kinetic_energy": "S 100%", "motion": "stretches Zr–S"}, {"frequency_cm-1": 405, "symmetry": "B3g", "relative_intensity": null, "raman_active": true, "kinetic_energy": "S 100%", "motion": "stretches Zr–S"}]}, "ground_state": {"method": "r²SCAN", "program": "dft", "energy_above_hull_meV_per_atom": 29, "magnetic_order": "none"}, "notes_on_the_results": {"notes": ["The second strongest line, at 282 cm⁻¹, is 88% as strong as the strongest, so a small error could make them change places.", "The Born charges, as means over directions and each element's atoms, are 2.45 for Ca, 6.88 for Zr and −3.11 for S. A line's dipole needn't follow from the mean Born charges, since their principal values run from −5.52 to −1.61 for S."]}, "run_times": {"this_property": ["r²SCAN DFPT Γ-point phonons, permittivity and Born charges with their ground state (20 atoms, 36 k-points, 210-point k-mesh for the density and further k-points of its own for the field's response): 2.6 min on 16 vCPUs (AMD EPYC)."]}}